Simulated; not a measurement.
{"formula": "Mg15In4Sn", "space_group": "P4/mmm", "property": "optical response and colour of a metal", "method": {"name": "r²SCAN", "program": "dft", "known_error": "In our tests on 21 metals, its reflectance near 633 nm missed the measured one by 4 percentage points in the median, but by 19 to 28 in copper, TiN and AuAl₂, and in an earlier test by 38 in VN."}, "notes": ["The spectrum is that of independent particles, without local fields or spin–orbit coupling. The free electrons' damping isn't calculated, but taken as 0.1 eV. The transitions between bands are smeared by 0.1 eV, and their lifetimes, which would smooth peaks and dips, are left out.", "A reflectance is a flat surface's at normal incidence, and the colour is that of its mirror reflection in daylight. They and ε are means over polarisations. The film is free-standing and has that mean ε, and the sunlight is AM1.5G. The sphere is far smaller than the wavelength, and a value for a range is a mean over photon energy.", "The lowest plasmon is taken as the first energy at which ε₁ rises through zero with an ε₂ under 2, or under 5 if that zero is sharp. The strongest peak of energy loss can lie far higher. Over 8 eV ε₁ often grazes zero, so the plasmon can be many eV wide, and another zero could have counted. Its energy hasn't been tested against measurement."], "structure": {"cell": {"a": 4.454, "c": 22.373}, "sites": [["Mg", "1a", 0, 0, 0], ["Mg", "2e", 0, 0.5, 0.5], ["Mg", "2g", 0, 0, 0.1997], ["Mg", "2g", 0, 0, 0.3998], ["Mg", "4i", 0, 0.5, 0.1004], ["Mg", "4i", 0, 0.5, 0.2996], ["In", "2h", 0.5, 0.5, 0.2003], ["In", "2h", 0.5, 0.5, 0.4], ["Sn", "1c", 0.5, 0.5, 0]], "relaxed_in": "r²SCAN", "starting_structure": "a calculated one from the Alexandria database"}, "values": {"unscreened_plasma_energy_of_free_electrons_eV": 6.9, "least_unscreened_plasma_energy_over_polarisations_eV": 6.44, "polarisation_of_plasmon_and_onset": "none, as they are those of the mean ε", "lowest_plasmon_eV": 11.59, "interband_onset_eV": null, "reflectance_percent": {"450 nm": 80, "550 nm": 79, "633 nm": 80, "650 nm": 80}, "permittivity_at_633_nm": {"ε1": -26, "ε2": 21}, "interband_ε2": {"0.5 eV": 60, "0.75 eV": 24, "1 eV": 43, "1.25 eV": 55, "1.5 eV": 34, "2 eV": 20, "3 eV": 7.5, "5 eV": 1.2}, "plasmonic_quality_−ε1/ε2_at_633_nm": 1.3, "colour_CIELAB": {"L*": 92, "a*": 1, "b*": 0, "C*": 1}, "sunlight_absorbed_by_an_opaque_piece_percent": 19, "daylight_through_a_10_nm_film_percent": 17, "width_of_hyperbolic_range_eV": 0.0, "absorption_of_a_small_sphere_in_water_um2_per_um3": {"400 to 700 nm": 7.9, "700 to 1350 nm": 2.2}, "mean_interband_ε2_from_800_to_2500_nm": 41}, "ground_state": {"method": "r²SCAN", "program": "dft", "energy_above_hull_meV_per_atom": 12, "magnetic_order": "none"}, "notes_on_the_results": {"notes": ["The free electrons' plasma energy is 6.90 eV (7.1 across c and 6.4 along c). With the transitions between bands, the lowest plasmon lies at 11.59 eV, where the mean ε₁ rises through zero and ε₂, with the free electrons' part, is 0.09.", "Up to 8 eV, the mean ε₂ of the transitions between bands has a local peak of 57 at 1.2 eV. It is already over 1 at 0.3 eV, the lowest energy that is looked at, so no onset is given. A clear window, in which it stays under 1 just above the plasmon, is looked for only where the plasmon lies under 5 eV.", "At 633 nm, depending on the polarisation, it reflects 79% across c and 82% along c, a contrast of 3 points.", "The absorption of a small sphere of it in water has no strong, clear peak between 0.5 and 5 eV, but rises to 142 μm² per μm³ by 5 eV. The sphere's plasmon needs ε₁ near −3.5 and a small ε₂."]}, "run_times": {"this_property": ["r²SCAN single point with independent-particle optics (20 atoms, 128 k-points, 64-point k-mesh for the optics, 240 bands, k·p interpolation between the k-points): 4.3 min on 4 vCPUs (AMD EPYC)."]}}